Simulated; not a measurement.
{"formula": "Ba4SrIn", "space_group": "P4/mmm", "property": "orbital make-up of the electronic states", "method": {"name": "r²SCAN, with Löwdin's projections of the states", "program": "our DFT code", "known_error": "In our tests on 61 crystals, our DFT code and VASP agreed within 0.05 eV on a centre and 1 point on a share nine times in ten, but another choice of orbitals often changes a share by 10 to 60% of itself, and typically moves a centre by 0.1 eV, or by 0.3 for an early metal's d and 0.7 for a metal's p."}, "notes": ["Our DFT code projects the states on free atoms' orbitals, made orthogonal by Löwdin's method, and our own script averages over energy, so counts and shares are approximate.", "A shell's centre is the mean energy of the middle 80% of its filled states, over all its element's atoms, and its marks are the means around their 10% and 90% points. Its count includes its share of the bonds, so a formally empty shell has one too.", "Energies are from the Fermi level, and states are counted down to −17 eV. A shell may have gaps between its marks, so its centre is a mean and needn't be a level. Weight in a distant band can pull a mark far out, and the centre too.", "Densities of states are of both spins, and are converged to about 5%, except beside narrow peaks and in dips. Those at the Fermi level are averaged over about 0.1 eV, so beside a steep edge they take in its tail.", "The rest of the states lies in shells that aren't named, such as most elements' outer s, or in no orbital, as between the atoms. Most metals' empty p shells aren't projected on, so their neighbours' counts and shares take in part of that weight.", "The empty d shells of Ba and Sr are projected on for the shares, and not for the counts.", "The d shells of Ba and Sr are wide enough to take in part of the neighbours' states, so their weight at the Fermi level can be too high.", "These states are calculated without spin–orbit coupling, which would split Ba 5p and In 5p."], "caution": "The crystal's structure or ground state is in some doubt; see the notes after the results.", "values": {"filled_shells": {"Ba 5p": {"electrons_per_atom": 6.0, "centre_eV": -14.67, "lower_mark_eV": -15.0, "upper_mark_eV": -14.2}, "In 5s": {"electrons_per_atom": 1.7, "centre_eV": -5.01, "lower_mark_eV": -5.7, "upper_mark_eV": -3.1}, "In 5p": {"electrons_per_atom": 2.9, "centre_eV": -0.99, "lower_mark_eV": -4.1, "upper_mark_eV": -0.3}}, "states_at_the_fermi_level_per_eV_per_atom": 0.44, "mean_states_per_eV_per_atom_in_ranges_from_the_fermi_level": {"−1.5 to 0 eV": 0.98, "−0.3 to 0 eV": 0.5, "0 to 0.3 eV": 0.82, "0 to 1.5 eV": 1.61}, "shares_at_the_fermi_level_percent": {"Ba 5d": 56, "In 5p": 20, "Sr 4d": 9, "In 5s": 1, "the rest": 14}, "states_at_the_fermi_level_per_eV_per_atom_of_its_element": {"Ba 5d": 0.37, "Sr 4d": 0.24, "In 5s": 0.028, "In 5p": 0.53}}, "structure": {"cell": {"a": 4.247, "c": 18.676}, "sites": [["Ba", "2g", 0, 0, 0.3894], ["Ba", "2h", 0.5, 0.5, 0.1851], ["Sr", "1a", 0, 0, 0], ["In", "1d", 0.5, 0.5, 0.5]], "relaxed_in": "r²SCAN", "starting_structure": "a calculated one from the Alexandria database"}, "ground_state": {"method": "r²SCAN", "program": "our DFT code", "energy_above_hull_meV_per_atom": 32, "magnetic_order": "antiferromagnetic"}, "notes_on_the_results": {"notes": ["Within 1.5 eV of the Fermi level the density of states, per eV and atom and averaged over about 0.1 eV, is highest (2.18) at +1.40 eV. Within 1.5 eV of the Fermi level it is lowest (0.41) at −0.05 eV.", "The remaining notes are on the crystal's structure and ground state.", "DFT often gives a metal weak moments that the real one lacks, so this one's may not be real."]}, "run_times": {"this_property": ["Our DFT code, r²SCAN single point with density of states, 2 runs (12 atoms, 243 k-points, 768-point k-mesh for the density of states, spin-polarised): 2.0 to 2.1 min each on 16 vCPUs (Intel Xeon).", "Of these, the runs added for the analysis of the shells (methods run: r²SCAN) used 33 vCPU-minutes.", "Of these, the runs added for the analysis of the Fermi level (methods run: r²SCAN) used 33 vCPU-minutes.", "A calculation may also rest on runs that weren't added for it."]}}